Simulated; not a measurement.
{"formula": "Ti3GaN", "space_group": "Cmcm", "property": "relaxed structure and formation energy", "method": {"name": "r²SCAN", "program": "dft", "known_error": "On compounds other than oxides and halides in our tests, it missed measured formation enthalpies by 0.06 eV per atom and volumes by 1.6% on average. Its competing phases and elements may have used one too. Put on one zero, their energies agreed within 0.13 meV per atom in nine of ten, but about one magnetic run in fifty ended in another state."}, "notes": ["A learned potential took the relaxation's first steps, and DFT finished it. No distortion of lower symmetry was looked for, except any that an order of spins or orbitals brings, so the crystal may be unstable against one.", "The hull is built from a list of measured and predicted phases of these elements, in the same method. Most of those were relaxed by a learned potential and then loosely by DFT, which in a few left the potential's cell as it was.", "In our tests the cohesive energies of 22 transition metals missed by 0.4 eV per atom on average, and a compound carries its elements' errors in proportion.", "The states at the Fermi level are averaged over about 0.1 eV.", "A label such as Ti1 counts that element's sites, in the structure's order.", "The formation energy is relative to ω-Ti (lower in r²SCAN than its usual form), α-Ga and N₂ molecules."], "values": {"formation_energy_eV_per_atom": -1.175, "energy_above_hull_meV_per_atom": 0, "cohesive_energy_eV_per_atom": 5.51, "band_gap_eV": 0.0, "states_at_fermi_level_per_eV_per_atom": 0.56, "unenhanced_sommerfeld_coefficient_mJ_per_K2_per_mol_of_atoms": 1.32, "density_g_per_cm3": 5.58, "volume_Å3_per_atom": 13.54, "magnetic_order": "none", "dimensions_of_bonding": 3, "is_polar": false, "nearest_neighbours_Å": {"Ti–N": 2.07, "Ti–Ga": 2.67}, "neighbours": {"Ti1": "2 N at 2.11 Å (156° apart), 3 Ga (2 at 2.67 and 1 at 3.12 Å) and 10 Ti (4 at 2.91, 4 at 3.00 and 2 at 3.09 Å)", "Ti2": "2 N at 2.07 Å (97° apart), 3 Ga (2 at 2.68 and 1 at 2.73 Å) and 10 Ti at 2.75 to 3.45 Å", "Ga": "9 Ti (8 at 2.67 to 2.73 and 1 at 3.12 Å) and 2 Ga at 3.09 Å", "N": "6 Ti (4 at 2.07 and 2 at 2.11 Å) [NTi₆ octahedron, angles 83 to 97°]"}, "lowest_mixture_of_other_formulas": [{"formula": "Ti10Ga6N", "space_group": "P-31m", "share_of_atoms": 0.425, "formation_energy_eV_per_atom": -0.705, "structure_is_by_analogy": true}, {"formula": "Ti2N", "space_group": "P4_2/mnm", "share_of_atoms": 0.375, "formation_energy_eV_per_atom": -1.458, "structure_is_from": "the Materials Project"}, {"formula": "Ti2GaN", "space_group": "P6_3/mmc", "share_of_atoms": 0.2, "formation_energy_eV_per_atom": -1.325, "structure_is_from": "the Materials Project"}], "energy_above_that_mixture_meV_per_atom": -64}, "structure": {"cell": {"a": 3.091, "b": 10.601, "c": 8.263}, "sites": [["Ti", "4c", 0, 0.0416, 0.25], ["Ti", "8f", 0, 0.3745, 0.0415], ["Ga", "4c", 0, 0.7472, 0.25], ["N", "4a", 0, 0, 0]], "relaxed_in": "r²SCAN", "before_relaxation": {"source": "a calculated one, made by putting other elements into a structure from the Materials Project or the Crystallography Open Database and relaxing it with the learned potential PET-OMat", "space_group": "Cmcm", "cell": {"a": 3.105, "b": 10.679, "c": 8.309}, "sites": [["Ti", "4c", 0, 0.0384, 0.25], ["Ti", "8f", 0, 0.3745, 0.0402], ["Ga", "4c", 0, 0.7455, 0.25], ["N", "4a", 0, 0, 0]]}}, "notes_on_the_results": {"notes": ["An estimate puts this formula's other structure higher. It rests on a stored DFT result in the DFT code's r²SCAN. The nearest is in space group Pm-3m, and is estimated to lie about 120 meV per atom higher.", "The relaxed crystal is itself among the listed phases, one from OQMD.", "No lower state came from starting with parallel or opposed spins."]}, "run_times": {"relaxation_and_ground_state": ["The learned potential PET-MAD, first guess at the structure, which DFT may not use (10 atoms): 11 s on 4 vCPUs (AMD EPYC).", "r²SCAN single point, 12 runs: from 7 s (10 atoms, 80 k-points, spin-polarised) to 39 s (10 atoms, 288 k-points, spin-polarised, light settings) on 4 vCPUs, summing to 4.0 min.", "r²SCAN relaxation (10 atoms, 288 k-points, 5 steps): 14 s on 4 vCPUs (Intel Xeon 6975P-C).", "r²SCAN single point with band energies (10 atoms, 432 k-points, bands at 286 k-points): 45 s on 4 vCPUs (Intel Xeon Platinum 8375C).", "Together these used 21 vCPU-minutes."]}}